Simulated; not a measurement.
{"kind": "a ferroelectric domain wall in a random alloy", "material": "Al₀.₅₈₃Ga₀.₄₁₇N", "phase": "wurtzite (P6₃mc), whose non-polar parent has flat hexagonal layers. That phase is assumed, and needn't be the stable one, nor switch in practice", "condition": "on its own relaxed lattice", "wall": "180° wall on (21-30), an IDB* with a kink every 2½ cells, whose step moves those kinks", "method": "Plane-wave PAW DFT at 0 K, with no applied field and no zero-point energy, in the DFT code, whose builds are named with the runs below. The main method is r²SCAN+rVV10, on whose forces the structures were relaxed. The periodic cell has 216 sites and two walls, and is 28 Å long. It holds one random arrangement (number 3), with the guests spread evenly over the planes, and its lattice is the single domain's, relaxed in the host's shape. The wall's energy is the mean of four walls, from two cells in which the domains have changed places, so that the alloy's local preference for either domain cancels. One wall was then put at four places, 1.0 Å apart, which climbing elastic bands join. The learned potential PET-MAD proposed starts and steps. It relaxed 6 shaken copies of each single domain, 11 of each place of the wall and several starting paths for each band, and DFT tried the lowest. A copy of a single domain in which a row had reversed wasn't counted, though in a rich alloy one can be lower. The values in r²SCAN, PBEsol, LDA and HSE06 are single points on the main method's structures, stretched as each one's lattice of the pure host is, which tend to agree better than separate relaxations would. In a rich alloy the pure host's stretch leaves the other methods under stress. The DFT code's energies are on a shifted 2×2×1 k-mesh, at a cutoff of 540 eV (510 in HSE06). Its search for lower electronic states was on for each of those points, which were closed shells, without spin. Each step reverses only two columns, so its barrier goes by the few cations in those, and no mean is given.", "numerical_checks": "One arrangement in a small cell is only a sample. Along one series of AlScN the wall's energy strayed from a smooth trend by up to about 20%. Barriers hold only for the cell that is named, since in AlN eight lone defects' effects on one changed by 100% of their mean size, on average, in a cell of twice the area.", "series": ["The 180° wall on (21-30), an IDB* with a kink every 2½ cells, whose step moves those kinks, in AlN alloyed with Ga, in arrangement 3, changing the share of its Al that is replaced", "The 180° wall on (21-30), an IDB* with a kink every 2½ cells, whose step moves those kinks, in AlN with about 42% of its Al replaced, in arrangement 3, changing the guests"], "lab_check": "No measured barrier or binding energy was found, nor any directly measured wall energy, so those are unchecked. The main method met five of six marks on walls' structure and gap, which were set beforehand. At GaN's (10-10) wall one domain's Ga layers lie 7.5 pm along c from the other's N layers, against a measured 8 ± 1 (7% less), and the wall expands by 4.7 pm, against 0 ± 4, which is the miss (1.7% of the planes' spacing; Labat et al., doi:10.1021/acsnano.5b03857). That plane is lower than (11-20), as is seen. The gap there is unchanged within 0.4%, where luminescence suggests a fall of 0.55% (arXiv:1607.04036). That met its mark only barely, so small changes of a gap shouldn't be trusted. In GaN with 31% Sc, the steps between facing columns are 2% larger for the metals, and 15% smaller for N, than those imaged in a film that its authors modelled at that share (arXiv:2312.08645).", "wall_energy_mJ_per_m2": {"r²SCAN+rVV10": 342, "r²SCAN": 326, "PBEsol": 327, "LDA": 349, "HSE06": 324}, "agreement": "The methods agree on the sign of the wall's energy, and span 7% of the largest value.", "frame": "The wall lies in the xy plane, with the domain A above it and B below, and a step moves it upwards, so that B grows. From the non-polar parent, A's cations are shifted against its anions towards +x, and B's towards −x, and at a 90° wall both towards +z as well. A row is a line of atoms along x.", "steps": [{"band": 1, "cations_in_the_rows_that_reverse": {"Al": 3, "Ga": 1}, "barrier_upwards_and_downwards_eV": {"r²SCAN+rVV10": [1.218, 1.3], "r²SCAN": [1.224, 1.3], "PBEsol": [1.117, 1.197], "LDA": [1.16, 1.223], "HSE06": [1.215, 1.279]}}, {"band": 2, "cations_in_the_rows_that_reverse": {"Al": 2, "Ga": 2}, "barrier_upwards_and_downwards_eV": {"r²SCAN+rVV10": [1.3, 1.233], "r²SCAN": [1.305, 1.24], "PBEsol": [1.196, 1.133], "LDA": [1.231, 1.179], "HSE06": [1.29, 1.231]}}, {"band": 3, "cations_in_the_rows_that_reverse": {"Ga": 2, "Al": 2}, "barrier_upwards_and_downwards_eV": {"r²SCAN+rVV10": [1.178, 1.215], "r²SCAN": [1.184, 1.221], "PBEsol": [1.082, 1.118], "LDA": [1.126, 1.155], "HSE06": [1.175, 1.21]}}], "in_r²SCAN+rVV10": {"lattice_Å": {"a": 3.132, "c": 5.066}, "shift_between_the_domains_as_a_share_of_the_pure_host's": 1.043, "wall's_area_in_the_cell_Å2": 84.0, "pure_host's_wall_energy_mJ_per_m2": 292, "bonds_and_charges": {"about": "An ion's neighbours are the counter-ions within 1.27 times the mean of its three shortest bonds.", "in_a_single_domain": {"Ga": {"ions_by_number_of_neighbours": {"4": 45}, "shortest_mean_longest_bond_Å": [1.925, 1.944, 1.966], "least_and_most_Bader_charge": [1.65, 1.67]}, "N": {"least_and_most_Bader_charge": [-2.5, -1.68]}, "Al": {"ions_by_number_of_neighbours": {"4": 63}, "shortest_mean_longest_bond_Å": [1.876, 1.89, 1.911], "least_and_most_Bader_charge": [2.5, 2.5]}}, "within_2.9_Å_of_the_walls": {"Ga": {"ions_by_number_of_neighbours": {"4": 21}, "shortest_mean_longest_bond_Å": [1.894, 1.938, 2.007], "least_and_most_Bader_charge": [1.65, 1.68]}, "N": {"least_and_most_Bader_charge": [-2.49, -1.68]}, "Al": {"ions_by_number_of_neighbours": {"4": 27}, "shortest_mean_longest_bond_Å": [1.845, 1.883, 1.918], "least_and_most_Bader_charge": [2.5, 2.5]}}}}, "gap_on_the_k-mesh,_which_misses_Γ,_in_a_single_domain_and_with_the_walls_eV": {"r²SCAN+rVV10": [4.57, 4.46], "HSE06": [5.42, 5.31]}, "structure_in_r²SCAN+rVV10": {"about": "The atoms within 2.9 Å of the plane where the domains were joined, in Å.", "cell": [[10.133, 0.0, 0.0], [0.0, 8.287, 0.0], [-0.016, 2.957, 27.768]], "atoms": ["Ga -0.427 2.375 -2.757", "N 2.668 2.403 -2.781", "Ga 4.617 2.365 -2.752", "N 7.763 2.413 -2.752", "Al 2.078 4.152 -2.400", "N 0.191 4.183 -2.410", "Al 7.187 4.165 -2.411", "N 5.307 4.139 -2.423", "Al -0.436 7.684 -1.723", "N 2.741 7.642 -1.731", "Al 4.628 7.698 -1.721", "N 7.809 7.653 -1.738", "Ga 2.116 1.151 -1.426", "N 0.125 1.142 -1.388", "Ga 7.180 1.158 -1.424", "N 5.182 1.154 -1.373", "Al -0.423 4.772 -0.735", "N 2.684 4.761 -0.739", "Ga 4.667 4.767 -0.723", "N 7.797 4.790 -0.758", "Al 2.106 6.492 -0.380", "N 0.197 6.497 -0.417", "Al 7.190 6.507 -0.382", "N 5.284 6.541 -0.411", "Al 0.253 1.788 0.376", "N 2.157 1.738 0.421", "Al 5.321 1.783 0.396", "N 7.223 1.753 0.419", "Ga 2.779 3.511 0.740", "N -0.305 3.533 0.679", "Ga 7.837 3.532 0.724", "N 4.760 3.514 0.756", "Ga 0.239 7.124 1.420", "N 2.246 7.103 1.407", "Ga 5.320 7.121 1.441", "N 7.317 7.110 1.403", "Al 2.813 0.573 1.721", "N -0.391 0.631 1.698", "Al 7.862 0.581 1.721", "N 4.695 0.632 1.742", "Ga 0.275 4.150 2.410", "N 2.217 4.163 2.463", "Al 5.321 4.142 2.426", "N 7.213 4.197 2.424", "Al 2.806 5.923 2.749", "N -0.387 5.931 2.792", "Al 7.857 5.931 2.749", "N 4.696 5.887 2.788"]}, "run_times": ["r²SCAN+rVV10 relaxation of the unit cell, with starts or steps proposed by the learned potential PET-MAD, and its Berry phases (4 atoms): 26 s on 8 vCPUs (AMD EPYC).", "r²SCAN+rVV10 relaxations and elastic bands of a clean wall in the DFT code, with starts or steps proposed by the learned potential PET-MAD (108 atoms): 710 s on 8 vCPUs (AMD EPYC).", "r²SCAN+rVV10 single points, with a search for lower electronic states (108 atoms): 142 s on 8 vCPUs (AMD EPYC).", "r²SCAN+rVV10 relaxations of the alloy's two single domains, in the DFT code, with starts or steps proposed by the learned potential PET-MAD (216 atoms): 803 s on 16 vCPUs (Intel Xeon).", "r²SCAN+rVV10 relaxations of the alloy with the wall at one place, in the DFT code, with starts or steps proposed by the learned potential PET-MAD, 5 runs (216 atoms): 184 to 376 s each on 16 vCPUs (AMD EPYC, Intel Xeon).", "r²SCAN+rVV10 elastic bands of one step of the wall, in the DFT code, with starts or steps proposed by the learned potential PET-MAD, 3 runs (216 atoms): 717 to 1,308 s each on 16 vCPUs (AMD EPYC, Intel Xeon).", "r²SCAN+rVV10 single points, with a search for lower electronic states (216 atoms): 599 s on 16 vCPUs (Intel Xeon).", "r²SCAN relaxation of the unit cell, with starts or steps proposed by the learned potential PET-MAD, and its Berry phases (4 atoms): 22 s on 8 vCPUs (AMD EPYC).", "r²SCAN single points, with a search for lower electronic states (216 atoms): 544 s on 16 vCPUs (Intel Xeon).", "PBEsol relaxation of the unit cell, with starts or steps proposed by the learned potential PET-MAD, and its Berry phases (4 atoms): 20 s on 8 vCPUs (AMD EPYC).", "PBEsol single points, with a search for lower electronic states (216 atoms): 241 s on 16 vCPUs (AMD EPYC).", "LDA relaxation of the unit cell, with starts or steps proposed by the learned potential PET-MAD, and its Berry phases (4 atoms): 17 s on 8 vCPUs (AMD EPYC).", "LDA single points, with a search for lower electronic states (216 atoms): 310 s on 16 vCPUs (Intel Xeon).", "HSE06 relaxation of the unit cell, with starts or steps proposed by the learned potential PET-MAD (4 atoms): 19 s on 8 vCPUs (AMD EPYC).", "HSE06 single points, with a search for lower electronic states (216 atoms): 8,304 s on 16 vCPUs (AMD EPYC)."]}